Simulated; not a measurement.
{"formula": "Rb2BaCaBr6", "space_group": "P2_1/c", "property": "relaxed structure and formation energy", "method": {"name": "r²SCAN+rVV10", "program": "dft"}, "notes": ["A learned potential took the relaxation's first steps, and DFT finished it. No distortion of lower symmetry was looked for, except any that an order of spins or orbitals brings, so the crystal may be unstable against one.", "The hull is built from a list of measured and predicted phases of these elements, in the same method. Most of those were relaxed by a learned potential and then loosely by DFT, which in a few left the potential's cell as it was.", "A label such as Br1 counts that element's sites, in the structure's order.", "The formation energy is relative to bcc Rb, bcc Ba, fcc Ca and solid Br₂.", "Our list of phases has no other structure of this formula, so none was compared.", "The gap of a halide in r²SCAN+rVV10 is typically 25 to 35% too narrow, by our tests."], "values": {"formation_energy_eV_per_atom": -2.234, "energy_above_hull_meV_per_atom": 43, "cohesive_energy_eV_per_atom": 3.73, "band_gap_eV": 5.25, "gap_is_direct": true, "least_direct_gap_eV": 5.25, "density_g_per_cm3": 3.65, "volume_Å3_per_atom": 37.62, "magnetic_order": "none", "dimensions_of_bonding": 3, "is_polar": false, "nearest_neighbours_Å": {"Ca–Br": 2.87, "Ba–Br": 3.16, "Rb–Br": 3.4}, "neighbours": {"Rb": "8 Br at 3.40 to 4.06 Å [1 more Br at 4.68 Å]", "Ba": "6 Br (2 at 3.16 and 4 at 3.18 Å) [BaBr₆ octahedron]", "Ca": "6 Br (2 at 2.87, 2 at 2.88 and 2 at 2.90 Å) [CaBr₆ octahedron]", "Br1": "1 Ca at 2.87 Å, 1 Ba at 3.16 Å and 2 Rb at 3.40 and 3.41 Å", "Br2": "1 Ca at 2.88 Å, 1 Ba at 3.18 Å and 3 Rb (1 at 3.40, 1 at 3.64 and 1 at 4.06 Å)", "Br3": "1 Ca at 2.90 Å, 1 Ba at 3.18 Å and 3 Rb (1 at 3.44, 1 at 3.64 and 1 at 3.98 Å)"}, "lowest_mixture_of_other_formulas": [{"formula": "Rb4CaBr6", "space_group": "R-3c", "share_of_atoms": 0.367, "formation_energy_eV_per_atom": -2.101, "structure_is_from": "Alexandria"}, {"formula": "RbCaBr3", "space_group": "Cmcm", "share_of_atoms": 0.333, "formation_energy_eV_per_atom": -2.219, "structure_is_by_analogy": true}, {"formula": "BaBr2", "space_group": "Pnma", "share_of_atoms": 0.3, "formation_energy_eV_per_atom": -2.556, "structure_is_from": "the Materials Project"}], "energy_above_that_mixture_meV_per_atom": 43}, "structure": {"cell": {"a": 7.795, "b": 8.444, "c": 13.774, "beta": 123.91}, "sites": [["Rb", "4e", 0.2843, 0.0849, 0.7523], ["Ba", "2a", 0, 0, 0], ["Ca", "2d", 0.5, 0, 0.5], ["Br", "4e", 0.1469, 0.0359, 0.2642], ["Br", "4e", 0.2537, 0.6802, 0.0569], ["Br", "4e", 0.3903, 0.2056, 0.0605]], "relaxed_in": "r²SCAN+rVV10", "before_relaxation": {"source": "a calculated one from the Alexandria database", "space_group": "P2_1/c", "cell": {"a": 8.139, "b": 8.529, "c": 14.148, "beta": 124.73}, "sites": [["Rb", "4e", 0.2754, 0.0704, 0.7501], ["Ba", "2a", 0, 0, 0], ["Ca", "2d", 0.5, 0, 0.5], ["Br", "4e", 0.1501, 0.0396, 0.2643], ["Br", "4e", 0.2685, 0.6906, 0.0563], ["Br", "4e", 0.3775, 0.215, 0.0622]]}}, "notes_on_the_results": {"notes": ["Through its 6 Br, Ba shares corners with 6 Ca. Through its 6 Br, Ca shares corners with 6 Ba. That count leaves out Rb.", "No moments survive from a start with parallel spins.", "The band gap is direct, at Γ."], "on_the_method": {"known_error": "On compounds with a large volume per atom in our tests, it missed measured formation enthalpies by 0.06 eV per atom and volumes by 1.7% on average. Its competing phases and elements may have used any of our builds. Put on one zero, their energies agreed within 0.13 meV per atom in nine of ten, but about one magnetic run in fifty ended in another state."}}, "run_times": {"relaxation_and_ground_state": ["The learned potential PET-MAD, first guess at the structure, which DFT may not use (20 atoms): 13 s on 4 vCPUs (AMD EPYC).", "r²SCAN+rVV10 single point (20 atoms, 12 k-points, spin-polarised): 5 s on 16 vCPUs (AMD EPYC).", "r²SCAN+rVV10 relaxation, 2 runs (20 atoms): 7 s (12 k-points, 6 steps) and 17 s (60 k-points, 2 steps) on 16 vCPUs.", "r²SCAN+rVV10 single point with band energies, 2 runs (20 atoms, 18 k-points): 17 s (bands at 37 k-points) and 22 s (bands at 55 k-points) on 16 vCPUs (Intel Xeon).", "Together these used 19 vCPU-minutes."]}}